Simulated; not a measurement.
{"formula": "Na2HoErS4", "space_group": "P2/m", "property": "refractive index and optical absorption", "method": {"name": "r²SCAN by independent particles, moved to HSE06's gap, without excitons, local fields, phonons or spin–orbit coupling", "program": "our DFT code", "known_error": "We have no test with 4f electrons held in the core, and in our tests on 54 other crystals with direct gaps over 1.2 eV, it missed the refractive index measured below the gap by 3% on average."}, "notes": ["The 4f electrons of Ho and Er are held in the core, so every transition from or to them is missing, and the real crystal can absorb light below these onsets.", "The onsets share the error of HSE06's gap. In our tests on six semiconductors with 4f electrons in the core, HSE06's gap was narrower than the measured one, mostly an edge of absorption, by 0.35 eV on average and by up to 0.6.", "The remaining notes are on the crystal's structure and ground state.", "Ho and Er are calculated as trivalent, with their 4f electrons held in the core, so those moments and levels are left out. Their PAW files are pslibrary's, regenerated with an added f projector that was set by agreement with VASP.", "The gap in r²SCAN is usually too narrow, but the 4f levels that are left out, above all Pr's and Tb's, can really lie inside a wide gap, and make the real one narrower still."], "structure": {"cell": {"a": 6.825, "b": 3.94, "c": 6.992, "beta": 108.98}, "sites": [["Na", "1a", 0, 0, 0], ["Na", "1e", 0.5, 0.5, 0], ["Ho", "1f", 0, 0.5, 0.5], ["Er", "1g", 0.5, 0, 0.5], ["S", "2m", 0.2433, 0, 0.727], ["S", "2n", 0.2588, 0.5, 0.2735]], "relaxed_in": "r²SCAN", "starting_structure": "a calculated one from the Alexandria database"}, "values": {"refractive_index_at_long_wavelengths": 2.21, "electronic_permittivity": 4.9, "refractive_index_at_589_nm": 2.31, "refractive_index_at_589_nm_by_polarisation": {"perpendicular to the ab plane": 2.22, "along a": 2.36, "along b": 2.36}, "birefringence_at_long_wavelengths": 0.113, "birefringence_at_589_nm": 0.14, "abbe_number": 16, "onset_of_direct_absorption_at_1_per_μm_eV": 4.07, "onset_above_band_gap_eV": 0.84, "onset_of_direct_absorption_at_10_per_μm_eV": 4.13, "direct_absorption_at_589_nm_per_μm": 0, "efficiency_of_an_ideal_solar_cell_0.5_μm_thick_by_direct_absorption_percent": 0.0}, "ground_state": {"method": "r²SCAN", "program": "our DFT code", "energy_above_hull_meV_per_atom": 0, "magnetic_order_without_4f_moments": "none"}, "notes_on_the_results": {"notes": ["Every transition is moved up by 0.54 eV, which makes the least direct gap 3.24 eV, as in HSE06. That is also its band gap, to within 0.02 eV.", "The transition across r²SCAN's least direct gap, at Γ, is forbidden or nearly so: its Kane energy 2|p|²/m is under 0.01 eV. The first transition at that point whose mean Kane energy is 1 eV or more lies 0.88 eV higher.", "Direct absorption that is under 1 per μm, but can still matter in a thick piece, begins at the least direct gap of 3.24 eV.", "The polarisations' onsets lie close together: their spread, from where one reaches 1 per μm to where all do, is 0.03 eV.", "Up to 10 eV, the mean ε₂, smoothed by 0.1 eV, has peaks of 9.0 at 4.7 eV and 9.6 at 7.4 eV."]}, "run_times": {"this_property": ["Our DFT code, HSE06 single point with band energies (8 atoms, 54 k-points, bands at 4 k-points): 78 s on 16 vCPUs (Intel Xeon).", "Our DFT code, r²SCAN single point with independent-particle optics (8 atoms, 96 k-points, 24-point k-mesh for the optics, 76 bands, k·p interpolation between the k-points): 71 s on 4 vCPUs (Intel Xeon).", "Our DFT code, r²SCAN single point with independent-particle optics (8 atoms, 96 k-points, 1 k-point for the optics, 26 empty bands): 17 s on 4 vCPUs (Intel Xeon).", "Together these used 27 vCPU-minutes."]}}